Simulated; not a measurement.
{"formula": "CaZrCo4P4", "space_group": "P4/mmm", "property": "Bader charges", "method": {"name": "r²SCAN, with Bader's analysis of the density", "program": "our DFT code", "known_error": "In our tests on over 100 crystals, our DFT code's and VASP's mean charges of an element differed by 0.01 e in the median, and by about 0.3 e at most, in perchlorates, where our DFT code's match a calculation with all the electrons."}, "notes": ["A Bader charge is not an oxidation state: in a salt it's usually smaller, and in an alloy it also counts how the atoms share the space.", "Our own script averages the atoms' charges, and gives any maximum of the density on a bond between two like atoms of a non-metal or metalloid to those atoms.", "Electrons between the atoms, as in an electride, count as an atom's unless the density has a maximum there.", "The remaining notes are on the crystal's structure and ground state.", "r²SCAN puts the magnetic metals Cr, Fe and Co too low in energy beside many of their compounds, so one that has been made can seem unstable, most of all where that element is among its competing phases.", "r²SCAN can give a metal moments that are too large, or that the real one lacks, and can choose the wrong order."], "caution": "The crystal's structure or ground state is in some doubt; see the notes after the results.", "structure": {"cell": {"a": 3.779, "c": 9.299}, "sites": [["Ca", "1a", 0, 0, 0], ["Zr", "1d", 0.5, 0.5, 0.5], ["Co", "4i", 0, 0.5, 0.2587], ["P", "2g", 0, 0, 0.3774], ["P", "2h", 0.5, 0.5, 0.1326]], "relaxed_in": "r²SCAN", "starting_structure": "a calculated one, made by putting other elements into a structure from the Materials Project or the Crystallography Open Database and relaxing it with the learned potential PET-OMat"}, "values": {"mean_charges_e": {"Ca": 1.36, "Zr": 1.73, "Co": -0.01, "P": -0.76}, "mean_basin_volumes_Å3": {"Ca": 11.7, "Zr": 13.2, "Co": 11.1, "P": 15.9}}, "ground_state": {"method": "r²SCAN", "program": "our DFT code", "energy_above_hull_meV_per_atom": 26, "magnetic_order": "ferromagnetic", "kind_of_order_is_decided_in_this_method": false}, "notes_on_the_results": {"notes": ["The remaining notes are on the crystal's structure and ground state.", "The magnetic order is undecided, since the lowest states are too close to rank with confidence."]}, "run_times": {"this_property": ["Our DFT code, r²SCAN single point with Bader charges (10 atoms, 648 k-points, spin-polarised): 82 s on 4 vCPUs (AMD EPYC)."]}}